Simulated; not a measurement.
{"formula": "ScPt5Al", "space_group": "P4/mmm", "property": "orbital make-up of the electronic states", "method": {"name": "r²SCAN, with Löwdin's projections of the states", "program": "our DFT code", "known_error": "In our tests on 61 crystals, our DFT code and VASP agreed within 0.05 eV on a centre and 1 point on a share nine times in ten, but another choice of orbitals often changes a share by 10 to 60% of itself, and typically moves a centre by 0.1 eV, or by 0.3 for an early metal's d and 0.7 for a metal's p."}, "notes": ["Our DFT code projects the states on free atoms' orbitals, made orthogonal by Löwdin's method, and our own script averages over energy, so counts and shares are approximate.", "A shell's centre is the mean energy of the middle 80% of its filled states, over all its element's atoms, and its marks are the means around their 10% and 90% points. Its count includes its share of the bonds, so a formally empty shell has one too.", "Energies are from the Fermi level, and states are counted down to −12 eV, or −17 for Sc 3d and Al 3p. A shell may have gaps between its marks, so its centre is a mean and needn't be a level. Weight in a distant band can pull a mark far out, and the centre too.", "Densities of states are of both spins, and are converged to about 5%, except beside narrow peaks and in dips. Those at the Fermi level are averaged over about 0.1 eV, so beside a steep edge they take in its tail.", "The rest of the states lies in shells that aren't named, such as most elements' outer s, or in no orbital, as between the atoms. Most metals' empty p shells aren't projected on, so their neighbours' counts and shares take in part of that weight.", "The d shell of Sc is wide enough to take in part of the neighbours' states, so its weight in the filled states and at the Fermi level can be too high.", "These states are calculated without spin–orbit coupling, which would split Pt 5d."], "structure": {"cell": {"a": 3.962, "c": 7.144}, "sites": [["Sc", "1a", 0, 0, 0], ["Pt", "1c", 0.5, 0.5, 0], ["Pt", "4i", 0, 0.5, 0.2845], ["Al", "1d", 0.5, 0.5, 0.5]], "relaxed_in": "r²SCAN", "starting_structure": "a calculated one from the Alexandria database"}, "values": {"filled_shells": {"Sc 3d": {"electrons_per_atom": 1.8, "centre_eV": -2.81, "lower_mark_eV": -5.4, "upper_mark_eV": -0.4}, "Pt 5d": {"electrons_per_atom": 9.0, "centre_eV": -3.06, "lower_mark_eV": -5.2, "upper_mark_eV": -1.0}, "Al 3p": {"electrons_per_atom": 2.3, "centre_eV": -3.76, "lower_mark_eV": -6.8, "upper_mark_eV": -0.6}}, "states_at_the_fermi_level_per_eV_per_atom": 0.58, "mean_states_per_eV_per_atom_in_ranges_from_the_fermi_level": {"−1.5 to 0 eV": 0.97, "−0.3 to 0 eV": 0.75, "0 to 0.3 eV": 0.4, "0 to 1.5 eV": 0.19}, "shares_at_the_fermi_level_percent": {"Pt 5d": 68, "Sc 3d": 9, "Al 3p": 7, "the rest": 17}, "states_at_the_fermi_level_per_eV_per_atom_of_its_element": {"Sc 3d": 0.36, "Pt 5d": 0.55, "Al 3p": 0.27}}, "ground_state": {"method": "r²SCAN", "program": "our DFT code", "energy_above_hull_meV_per_atom": 72, "magnetic_order": "none"}, "notes_on_the_results": {"notes": ["Within 1.5 eV of the Fermi level the density of states, per eV and atom and averaged over about 0.1 eV, is highest (1.60) at −1.45 eV. Within 1.5 eV of the Fermi level it is lowest (0.064) at +1.15 eV."]}, "run_times": {"this_property": ["Our DFT code, r²SCAN single point with density of states (7 atoms, 405 k-points, 2,601-point k-mesh for the density of states): 44 s on 4 vCPUs (Intel Xeon)."]}}